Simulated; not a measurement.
{"formula": "CrRh5Zn2", "space_group": "I4/mmm", "property": "magnetocrystalline anisotropy and orbital moments", "method": {"name": "r²SCAN with spin–orbit coupling, in the projected form, by second variation, summed by tetrahedra", "program": "dft", "known_error": "On 20 ferromagnetic metals in our tests, given their measured structures and orders, it had the measured easy direction for 16 and the anisotropy constant within a factor of two for 10, but another order can reverse its sign. r²SCAN has no unique form for spins that can tilt. On 60 random magnets with small cells, in the DFT code but with smearing, older PAW data and coarser k-meshes, the spin–orbit part in its multicollinear form, which we trust less, differed from the projected form's by a median of 21%, and had the other sign for 6. In the projected form, second variation came within 10% of self-consistent runs for 56 of the 58 of those that had both."}, "notes": ["The anisotropy is for 0 K, and includes the dipolar energy. We haven't tested the orbital moments against measurements.", "An element's sites are numbered as they come in the structure.", "The remaining notes are on the crystal's structure and ground state.", "r²SCAN puts the magnetic metals Cr, Fe and Co too low in energy beside many of their compounds, so one that has been made can seem unstable, most of all where that element is among its competing phases.", "r²SCAN can give a metal moments that are too large, or that the real one lacks, and can choose the wrong order."], "structure": {"cell": {"a": 3.891, "c": 14.235}, "sites": [["Cr", "2a", 0, 0, 0], ["Rh", "2b", 0, 0, 0.5], ["Rh", "8g", 0, 0.5, 0.1257], ["Zn", "4e", 0, 0, 0.2495]], "relaxed_in": "r²SCAN", "starting_structure": "a calculated one from the Alexandria database"}, "values": {"anisotropy_constant_MJ_per_m3": 0.12, "anisotropy_energy_meV_per_magnetic_atom": 0.081, "easy_axis": "c", "direction_is_clear_of_the_k_point_error": true, "spin_magnetisation_T": 0.2, "orbital_moments_μB": {"spins along c": {"Cr": 0.014, "Rh1": 0.041, "Rh2": 0.024}, "spins along a": {"Cr": 0.016, "Rh1": 0.022, "Rh2": 0.025}}}, "ground_state": {"method": "r²SCAN", "program": "dft", "energy_above_hull_meV_per_atom": 46, "magnetic_order": "ferromagnetic"}, "notes_on_the_results": {"notes": ["Spin–orbit coupling is added to the collinear state by second variation. In r²SCAN the spin moments within atomic spheres are Cr 2.58, Rh1 −0.24, Rh2 −0.17 μB.", "The easy axis is c. Spins at right angles to it, along a, cost 0.081 meV per magnetic atom more, so K = 0.121 MJ/m³, to within about 0.059 from the k-points and how they are summed.", "In meV per magnetic atom, the energy along a less that along c is made of +0.115 from spin–orbit coupling in second variation with smearing, −0.018 from removing the smearing and −0.016 from the dipolar fields between the atoms (without a sample's shape). Half the change in each element's spin–orbit energy is Cr −0.043, Rh +0.171, Zn −0.018. That splits what two elements cause together equally between them, and would add up to the first part if second order were exact.", "Orbital moments are means over a site's atoms, projected on orthogonalised (Löwdin) atomic orbitals, in second variation, and positive where parallel to the atom's spin.", "The anisotropy field 2|K|/M would be 1.54 T and the hardness 1.97, but no field, magnetic hardness or energy product is given as a value where μ₀M is under 0.2 T.", "The dipolar part is summed over the spin density of the run without spin–orbit coupling. It leaves out each atom's field on itself, taking an atom to be all the points that lie nearest to it.", "In its projected form, r²SCAN sees the spin density only along the direction that is being tested, so a tilt of the spins away from that direction has no exchange field.", "The finest k-mesh has 4,096 points. The directions' energies are summed on it by tetrahedra, which have no smearing but converge more slowly with the k-mesh. The density, the spin and orbital moments and the elements' shares have a Gaussian smearing of 0.1 eV. The PAW data and the cutoff, of 528 eV, are the defaults of the DFT code."]}, "run_times": {"this_property": ["r²SCAN single point (8 atoms, 512 k-points, spin-polarised): 25 s on 4 vCPUs (Intel Xeon).", "NumPy and SciPy, dipolar sum over the spin density: 4 s on 4 vCPUs (Intel Xeon).", "r²SCAN single point with force-theorem magnetic anisotropy, continued from the converged state, 2 runs (8 atoms, 512 k-points, spin-polarised): 71 s and 3.6 min (4,096-point k-mesh for the non-self-consistent bands) on 4 vCPUs (Intel Xeon).", "Together these used 21 vCPU-minutes."]}}